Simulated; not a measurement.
{"formula": "Hf2BSe", "space_group": "R-3m", "property": "electric field gradients and quadrupole couplings", "method": {"name": "r²SCAN", "program": "dft", "known_error": "In our tests on 74 crystals, 83 quadrupole couplings of various elements lay typically 10% from the measured ones, and within 25% four times in five, though small ones can be far off."}, "notes": ["The gradients are for atoms at rest. Vzz is the tensor's principal value of largest size. A coupling is the size of eQVzz/h, for the isotope's tabulated quadrupole moment Q (Stone, IAEA, INDC(NDS)-0833, 2021).", "Spin–orbit coupling is left out, which can move the gradients at and beside Hf. In our tests it moved some heavy elements' by next to nothing, and Bi's in Bi₂Se₃ by over half."], "caution": "Some of these results are doubtful; see the notes after them.", "structure": {"cell": {"a": 3.54, "c": 18.785}, "sites": [["Hf", "6c", 0, 0, 0.268], ["B", "3a", 0, 0, 0], ["Se", "3b", 0, 0, 0.5]], "relaxed_in": "r²SCAN", "starting_structure": "a calculated one from the Alexandria database"}, "values": {"sites": {"Hf": {"Vzz_1e21_V_per_m2": 5.61, "asymmetry": 0.0, "isotope": "177Hf", "quadrupole_coupling_size_MHz": 457, "highest_NQR_line_MHz": 97.9}, "B": {"Vzz_1e21_V_per_m2": 0.08, "asymmetry": 0.0, "Vzz_axis": "along c", "isotope": "11B", "quadrupole_coupling_size_MHz": 0.082, "highest_NQR_line_MHz": 0.041}, "Se": {"Vzz_1e21_V_per_m2": 4.99, "asymmetry": 0.0}}}, "ground_state": {"method": "r²SCAN", "program": "dft", "energy_above_hull_meV_per_atom": 55, "magnetic_order": "none"}, "notes_on_the_results": {"notes": ["By Löwdin's projections, B's p orbital along the axis of Vzz holds 0.99 electrons, and the two across it 0.95 each on average. These counts move charge from anions to cations, so they compare only between sites with like neighbours, and to about 0.03 electron. In our tests an imbalance of under 0.2 electron followed the gradient poorly.", "At Hf and Se, a coarser mesh of k-points may change the gradient by up to a quarter, or by 0.04 × 10²¹ V/m² where it is small.", "The remaining notes are on the crystal's structure and ground state.", "The crystal lies 55 meV per atom above another structure of this formula, one from our own calculations in space group P6_3/mmc."]}, "run_times": {"this_property": ["r²SCAN single point with electric field gradients (4 atoms, 16,384 k-points): 32 s on 16 vCPUs (AMD EPYC).", "r²SCAN single point with electric field gradients (4 atoms, 6,250 k-points): 40 s on 4 vCPUs (AMD EPYC).", "r²SCAN single point (4 atoms, 4,000 k-points): 38 s on 4 vCPUs (AMD EPYC).", "Together these used 14 vCPU-minutes."]}}